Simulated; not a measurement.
{"formula": "La2Rh4InGa3", "space_group": "P-4m2", "property": "optical response and colour of a metal", "method": {"name": "r²SCAN", "program": "dft", "known_error": "In our tests on 21 metals, its reflectance near 633 nm missed the measured one by 4 percentage points in the median, but by 19 to 28 in copper, TiN and AuAl₂, and in an earlier test by 38 in VN."}, "notes": ["The spectrum is that of independent particles, without local fields or spin–orbit coupling. The free electrons' damping isn't calculated, but taken as 0.1 eV. The transitions between bands are smeared by 0.1 eV, and their lifetimes, which would smooth peaks and dips, are left out.", "A reflectance is a flat surface's at normal incidence, and the colour is that of its mirror reflection in daylight. They and ε are means over polarisations. The film is free-standing and has that mean ε, and the sunlight is AM1.5G. The sphere is far smaller than the wavelength, and a value for a range is a mean over photon energy.", "r²SCAN misplaces the f levels of La, so the transitions from or to them are unreliable.", "The lowest plasmon is taken as the first energy at which ε₁ rises through zero with an ε₂ under 2, or under 5 if that zero is sharp. The strongest peak of energy loss can lie far higher. Over 8 eV ε₁ often grazes zero, so the plasmon can be many eV wide, and another zero could have counted. Its energy hasn't been tested against measurement."], "values": {"unscreened_plasma_energy_of_free_electrons_eV": 3.77, "least_unscreened_plasma_energy_over_polarisations_eV": 2.89, "polarisation_of_plasmon_and_onset": "across c", "lowest_plasmon_eV": 13.01, "interband_onset_eV": null, "reflectance_percent": {"450 nm": 53, "550 nm": 56, "633 nm": 54, "650 nm": 53}, "permittivity_at_633_nm": {"ε1": -0.81, "ε2": 19}, "interband_ε2": {"0.5 eV": 59, "0.75 eV": 54, "1 eV": 45, "1.25 eV": 31, "1.5 eV": 25, "2 eV": 19, "3 eV": 12, "5 eV": 5.8}, "plasmonic_quality_−ε1/ε2_at_633_nm": 0.04, "colour_CIELAB": {"L*": 79, "a*": -2, "b*": 2, "C*": 3}, "sunlight_absorbed_by_an_opaque_piece_percent": 39, "daylight_through_a_10_nm_film_percent": 24, "width_of_hyperbolic_range_eV": 0.0, "absorption_of_a_small_sphere_in_water_um2_per_um3": {"400 to 700 nm": 17, "700 to 1350 nm": 5.2}, "mean_interband_ε2_from_800_to_2500_nm": 42}, "structure": {"cell": {"a": 4.355, "c": 10.304}, "sites": [["La", "2g", 0, 0.5, 0.2333], ["Rh", "1a", 0, 0, 0], ["Rh", "1b", 0.5, 0.5, 0], ["Rh", "2g", 0, 0.5, 0.6419], ["In", "1c", 0.5, 0.5, 0.5], ["Ga", "1d", 0, 0, 0.5], ["Ga", "2g", 0, 0.5, 0.883]], "relaxed_in": "r²SCAN", "starting_structure": "a calculated one from the Alexandria database"}, "ground_state": {"method": "r²SCAN", "program": "dft", "energy_above_hull_meV_per_atom": 33, "magnetic_order": "none"}, "notes_on_the_results": {"notes": ["The free electrons' plasma energy is 3.77 eV (4.1 across c and 2.9 along c). The plasmon is given for light polarised across c, where the crystal conducts best. That polarisation's ε₁ first rises through zero at 1.19 eV, but with an ε₂ of 33 that is too damped to count as a plasmon. The lowest zero that is sharp, or has little loss, is the plasmon at 13.01 eV.", "For light polarised across c, the ε₂ of the transitions between bands is already over 1 at 0.3 eV, the lowest energy that is looked at, so no onset is given. A clear window, in which it stays under 1 just above the plasmon, is looked for only where the plasmon lies under 5 eV.", "At 633 nm, by axis, ε is −1.6 + 21i across c and 0.72 + 15i along c. Depending on the polarisation, it reflects 56% across c and 49% along c, a contrast of 7 points.", "The absorption of a small sphere of it in water has no strong, clear peak between 0.5 and 5 eV, but rises to 77 μm² per μm³ by 5 eV. The sphere's plasmon needs ε₁ near −3.5 and a small ε₂.", "From 5.35 eV to 7.44 eV, ε₁ is negative for one polarisation and positive for another, and that is the widest of several such stretches. But to count as hyperbolic it has to be larger in size than ε₂ in both, and no such range is 0.05 eV wide. Within that stretch it comes nearest at 6.60 eV, where ε is 1.2 + 4.7i across c and −1.6 + 4.9i along c."]}, "run_times": {"this_property": ["r²SCAN single point with independent-particle optics (10 atoms, 294 k-points, 147-point k-mesh for the optics, 175 bands, k·p interpolation between the k-points): 2.6 min on 4 vCPUs (AMD EPYC)."]}}